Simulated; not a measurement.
{"formula": "SnSb2Te4", "space_group": "R-3m", "property": "relaxed structure and formation energy", "method": {"name": "r²SCAN+rVV10", "program": "dft", "known_error": "On layered crystals in our tests, it missed measured formation enthalpies by 0.08 eV per atom and volumes by 1.9% on average. Its competing phases and elements may have used any of our builds. Put on one zero, their energies agreed within 0.13 meV per atom in nine of ten, but about one magnetic run in fifty ended in another state."}, "notes": ["A learned potential took the relaxation's first steps, and DFT finished it. No distortion of lower symmetry was looked for, except any that an order of spins or orbitals brings, so the crystal may be unstable against one.", "The hull is built from a list of measured and predicted phases of these elements, in the same method. Most of those were relaxed by a learned potential and then loosely by DFT, which in a few left the potential's cell as it was.", "A label such as Te1 counts that element's sites, in the structure's order.", "The formation energy is relative to grey Sn, rhombohedral Sb and trigonal Te.", "Our list of phases has no other structure of this formula, so none was compared.", "Without spin–orbit coupling, a narrow gap in r²SCAN+rVV10 of a compound of Sb, Te, Hg or Tl can be too wide as well as too narrow.", "With spin–orbit coupling a gap in r²SCAN+rVV10 is usually too narrow, so it needn't be nearer the real one than the gap without."], "caution": "Some of these results are doubtful; see the notes after them.", "values": {"formation_energy_eV_per_atom": -0.176, "energy_above_hull_meV_per_atom": 1, "cohesive_energy_eV_per_atom": 2.9, "band_gap_eV": 0.34, "gap_is_direct": true, "least_direct_gap_eV": 0.34, "density_g_per_cm3": 6.37, "volume_Å3_per_atom": 32.51, "magnetic_order": "none", "formation_energy_with_spin_orbit_eV_per_atom": -0.166, "band_gap_with_spin_orbit_eV": 0.0, "states_at_fermi_level_with_spin_orbit_per_eV_per_atom": 0.001, "dimensions_of_bonding": 2, "is_polar": false, "nearest_neighbours_Å": {"Sb–Te": 3.0, "Sn–Te": 3.13}, "neighbours": {"Sn": "6 Te at 3.13 Å [SnTe₆ octahedron]", "Sb": "6 Te (3 at 3.00 and 3 at 3.19 Å) [SbTe₆ octahedron, angles 86 to 92°]", "Te1": "3 Sb at 3.00 Å", "Te2": "3 Sn at 3.13 Å and 3 Sb at 3.19 Å"}, "lowest_mixture_of_other_formulas": [{"formula": "SnSb6Te10", "space_group": "R-3m", "share_of_atoms": 0.809, "formation_energy_eV_per_atom": -0.151, "structure_is_by_analogy": true}, {"formula": "SnTe", "space_group": "Fm-3m", "share_of_atoms": 0.191, "formation_energy_eV_per_atom": -0.283, "structure_is_from": "the Materials Project"}], "energy_above_that_mixture_meV_per_atom": 1}, "measured": ["Measured: density 6.493 g/cm³ (trigonal, calculated from lattice parameters).", "Measured: formation enthalpy -140.4 kJ/mol (298 K, EMF).", "Measured: formation enthalpy -143.6 kJ/mol, or -0.2126 eV/atom (powder, 298 K, EMF of concentration cells).", "Measured: volume 31.94 Å³/atom (diffraction)."], "structure": {"cell": {"a": 4.337, "c": 41.917}, "sites": [["Sn", "3a", 0, 0, 0], ["Sb", "6c", 0, 0, 0.4254], ["Te", "6c", 0, 0, 0.1317], ["Te", "6c", 0, 0, 0.2884]], "relaxed_in": "r²SCAN+rVV10", "before_relaxation": {"source": "a calculated one from the Materials Project", "space_group": "R-3m", "cell": {"a": 4.361, "c": 42.665}, "sites": [["Sn", "3a", 0, 0, 0], ["Sb", "6c", 0, 0, 0.4242], ["Te", "6c", 0, 0, 0.1296], ["Te", "6c", 0, 0, 0.289]]}}, "notes_on_the_results": {"notes": ["The values with spin–orbit coupling rest on a further run, with no atom moved. All the others leave it out. The states at the Fermi level that it has with the coupling are averaged over about 0.1 eV, and the mesh of k-points doesn't resolve so few.", "With a gap as narrow as this crystal's, r²SCAN+rVV10 can put the wrong valley lowest, as it does in Ge.", "Through its 6 Te, Sn shares edges with 6 Sn and 6 Sb, and corners with 6 Sb. Through its 6 Te, Sb shares edges with 3 Sn and 6 Sb, and corners with 3 Sn.", "The strongest bonds, judged by their lengths, form layers, and the shortest contact between those is Te–Te at 3.86 Å.", "The relaxed crystal is itself among the listed phases, one from the Materials Project, and the Materials Project or the COD lists a sample in its space group.", "No moments survive from a start with parallel spins.", "The band gap is direct, at the zone-boundary point k = (0, 0, 1.5). The conduction bands are as low at a point near k = (0, 0.07, 0.4), to within 0.01 eV. Here k is in the reciprocal axes of the conventional cell.", "With spin–orbit coupling it has no gap, as the valence and conduction bands touch."]}, "run_times": {"relaxation_and_ground_state": ["r²SCAN+rVV10 single point, 2 runs (7 atoms): 5 s (64 k-points) and 12 s (49 k-points, spin-polarised) on 4 vCPUs (Intel Xeon).", "r²SCAN+rVV10 relaxation, 2 runs (7 atoms, 7 steps): 16 s (100 k-points) and 21 s (196 k-points) on 4 vCPUs.", "r²SCAN+rVV10 single point with band energies, 3 runs (7 atoms, 98 k-points): from 7 s (bands at 29 k-points) to 17 s (bands at 90 k-points) on 4 vCPUs (Intel Xeon 6975P-C), summing to 37 s.", "r²SCAN+rVV10+SOC single point with band energies (7 atoms, 64 k-points, bands at 9 k-points): 36 s on 4 vCPUs (Intel Xeon Platinum 8175M).", "r²SCAN+rVV10+SOC single point with density of states (7 atoms, 100 k-points, 800-point k-mesh for the density of states): 17 s on 16 vCPUs (AMD EPYC).", "Together these used 13 vCPU-minutes."]}}